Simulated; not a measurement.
{"reaction": "SiMe4 → SiMe3 + Me", "what": "Loss of Me from tetramethylsilane as a radical, in the gas", "ligands": {"Me": "methyl"}, "about": "Each species is calculated as one uncharged molecule in vacuum, in its lowest form found, whatever its form in a real solid, liquid or vapour. Molecules are chosen to fill series, and some have never been made.", "series": ["Loss of Me from MMe4 as a radical, in the gas", "Loss of X from SiMe3X as a radical, in the gas", "Loss of X from SiX4 as a radical, in the gas", "Loss of Me from SiMe3Z as a radical, in the gas", "Loss of Me from SiMeZ3 as a radical, in the gas", "Loss of Me from SiMeₙ(OH)₄₋ₙ as a radical, in the gas", "Loss of Me from SiMeₙF₄₋ₙ as a radical, in the gas", "Loss of Me from SiMeₙ(OMe)₄₋ₙ as a radical, in the gas", "Loss of Me from SiMeₙ(NH2)₄₋ₙ as a radical, in the gas", "Loss of Me from SiMeₙ(NMe2)₄₋ₙ as a radical, in the gas", "Loss of Me from SiMeₙCl₄₋ₙ as a radical, in the gas", "Loss of Me from SiMeₙH₄₋ₙ as a radical, in the gas", "Loss of Me from SiMeₙ as a radical, in the gas"], "method": {"program": "The DFT code, in Gaussian basis sets, with all electrons and scalar relativity (X2C).", "structures": "Shapes, conformers and spins were searched with the learned potential OrbMol-v2. The lowest few of each spin were then relaxed in PBE0-D3(BJ), which also gave the harmonic vibrations. That used x2c-TZVPPall on C and H, and the energies' basis on other atoms.", "energies": "Single points on those structures, each with a search for lower electronic states, in x2c-TZVPPall (quadruple zeta from K on) with added diffuse functions, and with no counterpoise correction. Open shells are unrestricted, and so is a singlet where that lowers it. Each species has the spin that is lowest in ωB97M-V, which is the main method. ωB97M(2) is a double hybrid.", "CCSD(T)": "On restricted Hartree–Fock orbitals, in x2c-TZVPPall, plus MP2's change on going to x2c-QZVPPall with added diffuse functions. Hf to Hg instead have cc-pwCVTZ-PP and cc-pwCVQZ-PP, with core potentials. The valence is correlated, with any shells just under it, and the rest is frozen. It isn't extrapolated to a complete basis.", "thermal_terms": "An ideal gas at 1 bar, of rigid rotors with PBE0-D3(BJ)'s unscaled harmonic vibrations. The entropy of modes under about 100 cm⁻¹ is damped by Grimme's formula. Only one conformer counts, so entropies and free energies of floppy molecules are rough. All the methods share these terms, and the spin–orbit shift.", "charges_and_bond_orders": "Intrinsic charges and spin populations come from the DFT code's own form of intrinsic atomic orbitals, and bond orders are Wiberg–Mayer indices in similar orbitals.", "spin_orbit_coupling": "Only degenerate radicals' first-order lowering is counted, from their PBE0 orbitals, or for a free atom from the DFT code's built-in PBE atom."}, "check_against_measurements": "On 36 measured main-group bond enthalpies (nearly all to H, halogens or alkyls, and none of them to Ga or In), ωB97M-V is off by a mean of 10 kJ/mol (3.1%), and passes the marks that were set beforehand. Its changes between like molecules are 18% off, and 40 of the 40 clear ones have the right sign. The other methods' mean errors are PBE0-D3(BJ) 4.7% on 39, r²SCAN-D4 5.4% on 39, ωB97M(2) 3.3%, CCSD(T) 3.3% on 38. Cases that the two ωB97M functionals were probably fitted to don't count for those.", "check_of_the_search": "Of 139 random reactions that were searched again, with 2.5 times the effort and other random starts, 0 of 263 species and 2 of 32 saddles came out over 4 kJ/mol lower. The largest fall in a barrier was 41 kJ/mol (13%). The reaction enthalpies moved by a mean of 0.1 kJ/mol (0.04%). That leaves out 1 whose repeat hadn't ended.", "products_less_reactants": {"enthalpy_at_298_K_kJ_per_mol": {"ωB97M-V": 395.7, "PBE0-D3(BJ)": 372.7, "r²SCAN-D4": 356.8, "ωB97M(2)": 393.4, "CCSD(T)": 384.4}, "agreement": "The 5 values agree on its sign. They span 39 kJ/mol, or 10% of ωB97M-V's.", "its_parts_kJ_per_mol": {"ωB97M-V electronic energy": 410.9, "spin–orbit shift": 0.0, "PBE0-D3(BJ) zero-point energy": -20.6, "heating to 298 K": 5.3}, "PBE0-D3(BJ)_entropy_at_298_K_J_per_mol_K": 175, "ωB97M-V_Gibbs_energy_at_1_bar_kJ_per_mol": {"298 K": 344, "500 K": 308, "700 K": 273}, "D3(BJ)_dispersion's_part_of_PBE0's_value_kJ_per_mol": 7.7}, "the_broken_bond_in_PBE0-D3(BJ)": {"ligand": "Me", "distances_Å": {"Si–C": 1.876}, "bond_order": 0.89, "relaxed_force_constant_N_per_m": 283, "ligand's_intrinsic_charge_e": -0.3, "ligand's_Bader_charge_e": -0.71, "electronic_energy_to_part_the_unrelaxed_fragments_kJ_per_mol": 425, "their_relaxation_afterwards_kJ_per_mol": {"the rest": -1, "the ligand": -37}}, "ceilings_on_the_rate": {"method": "A rough ceiling, as no path was searched: the equilibrium constant, times the rate at which the two products would rejoin if every collision of hard spheres 5 Å across did so, and at most kT/h. A barrier to rejoining, a change of spin or the need to line up makes the real rate lower, perhaps by powers of ten. It's the forward rate alone, in the high-pressure limit, so a small molecule at a reactor's pressure can be far slower, and a surface far faster. The rates aren't checked against measurements, and an error of 10 kJ/mol changes one 8-fold at 300 °C. The methods share their entropies, whose error can be tenfold too, and isn't in the spread.", "200 °C": {"log10_of_the_rate_per_s": {"ωB97M-V": -24.5, "PBE0-D3(BJ)": -21.9, "r²SCAN-D4": -20.2, "ωB97M(2)": -24.2, "CCSD(T)": -23.2}, "spread_across_methods_in_powers_of_ten": 4.3, "in_ωB97M-V": {"set_by": "the products' parting", "ΔH_kJ_per_mol": 396, "log10_of_the_prefactor_of_exp(−ΔH/RT)_per_s": 19.2}}, "300 °C": {"log10_of_the_rate_per_s": {"ωB97M-V": -16.9, "PBE0-D3(BJ)": -14.8, "r²SCAN-D4": -13.3, "ωB97M(2)": -16.7, "CCSD(T)": -15.9}, "spread_across_methods_in_powers_of_ten": 3.5, "in_ωB97M-V": {"set_by": "the products' parting", "ΔH_kJ_per_mol": 396, "log10_of_the_prefactor_of_exp(−ΔH/RT)_per_s": 19.2}}, "400 °C": {"log10_of_the_rate_per_s": {"ωB97M-V": -11.6, "PBE0-D3(BJ)": -9.8, "r²SCAN-D4": -8.5, "ωB97M(2)": -11.4, "CCSD(T)": -10.7}, "spread_across_methods_in_powers_of_ten": 3.0, "in_ωB97M-V": {"set_by": "the products' parting", "ΔH_kJ_per_mol": 395, "log10_of_the_prefactor_of_exp(−ΔH/RT)_per_s": 19.1}}}, "species": [{"species": "SiMe4", "name": "tetramethylsilane", "formula": "C4H12Si", "spin": "singlet", "starts_relaxed": {"by the learned potential": 16, "by DFT, until clearly higher": 1}, "in_PBE0-D3(BJ)": {"bonds_to_the_centre": [{"ligand": "Me", "count": 4, "distances_Å": {"Si–C": 1.875}, "bond_order": 0.89, "relaxed_force_constant_N_per_m": 283, "ligand's_intrinsic_charge_e": -0.3}], "angles_degrees": {"C–Si–C": [109]}, "centre's_charge_e": {"intrinsic": 1.2, "Bader": 2.85}, "dipole_moment_D": 0.0, "highest_filled_level_eV": -8.31, "orbital_gap_eV": 8.05, "zero_point_energy_kJ_per_mol": 386.2, "entropy_at_298_K_J_per_mol_K": 356, "strongest_harmonic_infrared_bands_[cm⁻¹,km/mol]": [[701, 35], [878, 372], [1272, 127], [3042, 24], [3127, 96]], "atoms_Å": "Si 0.000 0.000 0.000; C -0.855 -1.316 1.028; H -1.869 -1.500 0.667; H -0.923 -1.015 2.076; H -0.310 -2.262 0.988; C -0.970 1.602 0.102; H -1.040 1.956 1.133; H -0.495 2.389 -0.489; H -1.987 1.471 -0.275; C 1.735 0.277 0.657; H 1.714 0.607 1.698; H 2.259 1.040 0.077; H 2.325 -0.641 0.611; C 0.090 -0.564 -1.787; H -0.908 -0.733 -2.198; H 0.650 -1.497 -1.878; H 0.586 0.184 -2.411"}}, {"species": "SiMe3", "name": "trimethylsilicon", "formula": "C3H9Si", "spin": "doublet", "⟨S²⟩_in_ωB97M-V": 0.751, "starts_relaxed": {"by the learned potential": 16, "by DFT, until clearly higher": 1}, "in_PBE0-D3(BJ)": {"bonds_to_the_centre": [{"ligand": "Me", "count": 3, "distances_Å": {"Si–C": 1.879}, "bond_order": 0.93, "relaxed_force_constant_N_per_m": 273, "ligand's_intrinsic_charge_e": -0.28}], "angles_degrees": {"C–Si–C": [110]}, "centre's_charge_e": {"intrinsic": 0.85, "Bader": 2.1}, "centre's_intrinsic_spin_population": 0.89, "dipole_moment_D": 0.73, "highest_filled_level_eV": -5.2, "orbital_gap_eV": 3.71, "zero_point_energy_kJ_per_mol": 287.4, "entropy_at_298_K_J_per_mol_K": 337, "strongest_harmonic_infrared_bands_[cm⁻¹,km/mol]": [[725, 30], [860, 192], [1261, 46], [3029, 30], [3112, 22]], "atoms_Å": "Si 0.000 0.000 0.000; C 0.054 0.152 1.872; H -0.564 -0.611 2.349; H 1.072 0.048 2.250; H -0.323 1.133 2.182; C 1.090 1.308 -0.794; H 0.731 2.309 -0.529; H 1.080 1.225 -1.882; H 2.124 1.222 -0.457; C -1.767 0.159 -0.618; H -2.412 -0.603 -0.177; H -2.173 1.140 -0.350; H -1.819 0.059 -1.704"}}, {"species": "Me", "name": "methyl radical", "formula": "CH3", "smiles": "[CH3]", "spin": "doublet", "⟨S²⟩_in_ωB97M-V": 0.753}], "run_times": ["search over shapes, conformers and spins, with the learned potential OrbMol-v2, 3 runs (4 to 17 atoms): 14 to 18 s each on 4 vCPUs (AMD EPYC).", "PBE0-D3(BJ) relaxations and vibrations, in the DFT code (17 atoms): 22 s on 8 vCPUs (AMD EPYC).", "single points in four functionals, with PBE0's charges and bond orders, in the DFT code (17 atoms): 53 s on 8 vCPUs (AMD EPYC).", "PBE0-D3(BJ) relaxations and vibrations, in the DFT code, 2 runs (4 to 13 atoms): 14 to 30 s each on 4 vCPUs (AMD EPYC, Intel Xeon).", "single points in four functionals, with PBE0's charges and bond orders, in the DFT code, 2 runs (4 to 13 atoms): 15 to 47 s each on 4 vCPUs (AMD EPYC).", "CCSD(T) in a triple-zeta basis, and MP2 in a quadruple-zeta one, in the DFT code, 2 runs (13 to 17 atoms): 42 to 43 s each on 16 vCPUs (AMD EPYC).", "CCSD(T) in a triple-zeta basis, and MP2 in a quadruple-zeta one, in the DFT code (4 atoms): 4 s on 4 vCPUs (AMD EPYC).", "PBE0-D3(BJ) single points of the two unrelaxed fragments, in the DFT code (13 atoms): 5 s on 4 vCPUs (AMD EPYC)."]}